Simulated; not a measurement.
{"formula": "ZnGa2Se4", "space_group": "I-4", "property": "relaxed structure and ground state", "method": {"name": "RPBE", "program": "dft", "in_general": "The crystal is relaxed with density functional theory in a plane-wave PAW code, using RPBE, a GGA functional, with spin. DFT starts from a learned potential's guess (PET-MAD or PET-OMat) where that lies near the starting structure, and from the starting structure too where the guess goes far. A few collinear magnetic orders are tried wherever a moment survives, and the relaxation keeps the starting symmetry unless such an order lowers it. All this is at 0 K, for perfectly ordered crystals, without zero-point energy, spin–orbit coupling, a Hubbard U or long-range dispersion forces."}, "structure": {"cell": {"a": 5.733, "c": 11.225}, "sites": [["Zn", "2a", 0, 0, 0], ["Ga", "2b", 0, 0, 0.5], ["Ga", "2c", 0, 0.5, 0.25], ["Se", "8g", 0.2392, 0.253, 0.631]], "relaxed_in": "RPBE", "starting_structure": "a calculated one from the Materials Project", "before_relaxation": {"space_group": "I-4", "cell": {"a": 5.561, "c": 10.953}, "sites": [["Zn", "2a", 0, 0, 0], ["Ga", "2b", 0, 0, 0.5], ["Ga", "2c", 0, 0.5, 0.25], ["Se", "8g", 0.2357, 0.2572, 0.6322]]}}, "values": {"volume_Å3_per_atom": 26.35, "density_g_per_cm3": 4.69, "formation_energy_eV_per_atom": -0.615, "band_gap_eV": 1.41, "least_direct_gap_eV": 1.41, "magnetic_order": "none"}, "notes_on_the_results": {"notes": ["Relaxed ZnGa₂Se₄: space group I-4, 7 atoms in the primitive cell, 26.35 Å³ per atom, 4.69 g/cm³", "Neighbours: Zn has 4 Se at 2.53 Å [ZnSe₄ tetrahedron]. Ga1 has 4 Se at 2.48 Å [GaSe₄ tetrahedron]. Ga2 has 4 Se at 2.47 Å [GaSe₄ tetrahedron, angles 107 to 115°]. Se has 2 Ga at 2.47 and 2.48 Å and 1 Zn at 2.53 Å.", "Formation energy: −0.615 eV per atom, from hcp Zn (space group P6_3/mmc), α-Ga (space group Cmce) and trigonal Se (space group P3_121).", "Magnetism: no moments survive from a start with parallel spins.", "Band gap (RPBE): 1.41 eV, direct, at Γ."]}, "run_times": {"this_calculation": ["RPBE single point, 2 runs (7 atoms): 5 s (4×4×4 k-mesh, spin-polarised) and 6 s (200 k-points) on 4 vCPUs (AMD EPYC).", "RPBE relaxation (7 atoms, 4×4×4 k-mesh, 6 steps): 7 s on 4 vCPUs (AMD EPYC).", "RPBE single point with band energies, 2 runs (7 atoms, 4×4×4 k-mesh): 4 s (bands at 3 k-points) and 7 s (bands at 62 k-points) on 4 vCPUs (AMD EPYC).", "Together these used 1.9 vCPU-minutes."]}}